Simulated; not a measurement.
{"formula": "HgCd4Po5", "space_group": "R3m", "property": "relaxed structure and formation energy", "method": {"name": "r²SCAN+rVV10", "program": "our DFT code", "known_error": "On compounds with a large volume per atom in our tests, it missed measured formation enthalpies by 0.06 eV per atom and volumes by 1.7% on average."}, "notes": ["A learned potential took the relaxation's first steps, and DFT finished it. No distortion of lower symmetry was looked for, except any that an order of spins or orbitals brings, so the crystal may be unstable against one.", "The values with spin–orbit coupling rest on a further run, with no atom moved. All the others leave it out. In our tests on six compounds, our DFT code and VASP differed by 0.01 eV per atom on average in the coupling's effect on the formation energy.", "The hull is built from a list of measured and predicted phases of these elements, in the same method. Most of those were relaxed by a learned potential and then loosely by DFT, which in a few left the potential's cell as it was.", "Without spin–orbit coupling, which lowers free atoms of Tl, Pb, Bi and Po, the cohesive energy is too high.", "The density takes Po's mass number as 209.", "A label such as Cd1 counts that element's sites, in the structure's order.", "Our list of phases has no other structure of this formula, so none was compared.", "Nearly all the compounds of Po from which the hull is built are copies of like elements' compounds, so a missing competing phase is likelier than usual.", "Polonium has no stable isotope, so this crystal is radioactive."], "caution": "Some of these results are doubtful; see the notes after them.", "structure": {"cell": {"a": 4.747, "c": 58.07}, "sites": [["Hg", "3a", 0, 0, 0], ["Cd", "3a", 0, 0, 0.2], ["Cd", "3a", 0, 0, 0.4001], ["Cd", "3a", 0, 0, 0.5999], ["Cd", "3a", 0, 0, 0.8001], ["Po", "3a", 0, 0, 0.0502], ["Po", "3a", 0, 0, 0.2501], ["Po", "3a", 0, 0, 0.4501], ["Po", "3a", 0, 0, 0.6499], ["Po", "3a", 0, 0, 0.8501]], "relaxed_in": "r²SCAN+rVV10", "before_relaxation": {"source": "a guess, made by putting other elements into another crystal's structure, with its cell estimated from like compounds, by learned potentials and a fit to DFT's volumes", "space_group": "R3m", "cell": {"a": 4.77, "c": 58.332}, "sites": [["Hg", "3a", 0, 0, 0], ["Cd", "3a", 0, 0, 0.1997], ["Cd", "3a", 0, 0, 0.4004], ["Cd", "3a", 0, 0, 0.5996], ["Cd", "3a", 0, 0, 0.8001], ["Po", "3a", 0, 0, 0.0503], ["Po", "3a", 0, 0, 0.2497], ["Po", "3a", 0, 0, 0.4503], ["Po", "3a", 0, 0, 0.6497], ["Po", "3a", 0, 0, 0.85]]}}, "values": {"formation_energy_eV_per_atom": -0.246, "energy_above_hull_meV_per_atom": 7, "cohesive_energy_eV_per_atom": 2.07, "band_gap_eV": 0.0, "states_at_fermi_level_per_eV_per_atom": 0.005, "unenhanced_sommerfeld_coefficient_mJ_per_K2_per_mol_of_atoms": 0.012, "density_g_per_cm3": 7.45, "volume_Å3_per_atom": 37.77, "magnetic_order": "none", "formation_energy_with_spin_orbit_eV_per_atom": -0.178, "band_gap_with_spin_orbit_eV": 0.0, "states_at_fermi_level_with_spin_orbit_per_eV_per_atom": 0.0, "dimensions_of_bonding": 3, "is_polar": true, "nearest_neighbours_Å": {"Cd–Po": 2.9, "Hg–Po": 2.91}, "neighbours": {"Hg": "4 Po at 2.91 Å [tetrahedron]", "Cd1, Cd2, Cd3 and Cd4": "4 Po at 2.90 to 2.91 Å [tetrahedron]", "Po1": "3 Cd at 2.90 Å and 1 Hg at 2.91 Å", "Po2, Po3 and Po5": "4 Cd at 2.90 to 2.91 Å [tetrahedron]", "Po4": "1 Cd at 2.90 Å and 3 Hg at 2.91 Å"}, "lowest_mixture_of_other_formulas": [{"formula": "CdPo", "space_group": "F-43m", "share_of_atoms": 0.8, "formation_energy_eV_per_atom": -0.304}, {"formula": "HgPo", "space_group": "P3_121", "share_of_atoms": 0.2, "formation_energy_eV_per_atom": -0.047, "structure_is_by_analogy": true}], "energy_above_that_mixture_meV_per_atom": 7}, "notes_on_the_results": {"notes": ["The states at the Fermi level are averaged over about 0.1 eV. The mesh of k-points doesn't resolve so few, so they and the Sommerfeld coefficient are only rough.", "The formation energy is relative to solid Hg, hcp Cd and simple cubic Po.", "The HgPo in the mixture lies 56 meV per atom below a measured form, which is in space group Fm-3m (COD 1523090).", "The relaxed crystal is itself among the listed phases, one built by analogy with a form of HgCd₄Te₅.", "No lower state came from starting with parallel spins.", "Any gap is under 0.05 eV, as the valence and conduction bands touch or nearly do.", "With spin–orbit coupling any gap is at most 0.03 eV.", "Its bands, in r²SCAN+rVV10, touch or overlap only slightly, and that functional can close a real gap."]}, "run_times": {"relaxation_and_ground_state": ["The learned potential PET-MAD, first guess at the structure, which DFT may not use (10 atoms): 15 s on 4 vCPUs (AMD EPYC).", "Our DFT code, r²SCAN+rVV10 single point, 2 runs (10 atoms): 40 s (121 k-points, light settings) and 1.9 min (25 k-points, spin-polarised) on 4 vCPUs (Intel Xeon).", "Our DFT code, r²SCAN+rVV10 single point, 2 runs (10 atoms, 121 k-points, spin-polarised, light settings): 32 to 71 s each on 16 vCPUs (Intel Xeon).", "Our DFT code, r²SCAN+rVV10 relaxation, 2 runs (10 atoms): 81 s (128 k-points, 9 steps) and 91 s (242 k-points, 2 steps) on 16 vCPUs.", "Our DFT code, r²SCAN+rVV10 single point with band energies, 2 runs (10 atoms, 169 k-points): 36 s (bands at 88 k-points) and 53 s (bands at 228 k-points) on 16 vCPUs (AMD EPYC).", "Our DFT code, r²SCAN+rVV10 single point with band energies (10 atoms, 169 k-points, bands at 7 k-points): 1.9 min on 4 vCPUs (Intel Xeon).", "Our DFT code, r²SCAN+rVV10 single point with density of states (10 atoms, 64 k-points, 512-point k-mesh for the density of states): 36 s on 16 vCPUs (Intel Xeon).", "Our DFT code, r²SCAN+rVV10+SOC single point with density of states (10 atoms, 64 k-points, 512-point k-mesh for the density of states): 4.7 min on 16 vCPUs (Intel Xeon).", "Our DFT code, r²SCAN+rVV10+SOC single point with band energies (10 atoms, 64 k-points, bands at 7 k-points): 1.7 min on 16 vCPUs (Intel Xeon).", "Together these used 3.8 vCPU-hours."]}}